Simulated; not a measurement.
{"fragment": "cyclo[CCCHCHCHCH]", "formula": "C6H4", "face": "Rh(211)", "about": "Part of a network of reactions for the thermal atomic layer deposition of Rh on itself. The slab was cut from the crystal at rev-vdW-DF2's lattice (a = 3.811 Å), and is 8.4 Å thick, with its lowest 50% of atoms held. It has (111) terraces three atoms wide, between (100) steps. In rev-vdW-DF2's tests of this slab with Cl, CO and an adatom, a finer k-mesh than the energies' moved an energy of adsorption by up to 0.02 eV (1.3%), a wider cell (where the site was the same) by 0.006 eV (0.4%), and more held layers by 0.03 eV (1.7%), where the percentages are of those energies' mean size. The clean slab has no moment in rev-vdW-DF2, but r²SCAN+rVV10 has a magnetic state that is 2 meV an atom lower, which isn't used.", "method": "Plane-wave PAW DFT. rev-vdW-DF2 made the structures and vibrations, from starts that learned potentials proposed, and r²SCAN+rVV10, optB88-vdW and RPBE are single points on those structures. optB88-vdW is close kin to rev-vdW-DF2, so their agreement shows little, and RPBE has no dispersion, so it binds large fragments too weakly. A star marks what is adsorbed. Each fragment is alone in its cell on a clean face, where a film that grows is crowded and rough. Energies are electronic, with no zero-point energy unless they say so. The slab is Rh72, with its lowest 36 atoms held, in a cell of 1.07 nm² by 25 Å, with a dipole correction. Its k-mesh is 2×2 shifted for structures and 3×3 for energies, which are extrapolated from a Gaussian smearing of 0.2 eV. Each energy had a search for lower electronic states. rev-vdW-DF2's also tested for a magnet, and the other methods have spin only where it found one. Free molecules and solids were relaxed in rev-vdW-DF2 too, in cells and meshes of their own, and each method has one cutoff for them and the slab. Atoms count as bonded within 1.22 times the sum of their covalent radii plus 0.1 Å, and hollows of different stacking aren't told apart. Wavenumbers are with the slab held still, so by the reduced mass the stretch of a bond to one of its atoms is too low, by up to about half where that atom is much the lighter.", "search": "The learned potential PET-MAD relaxed 112 starts, which were made by docking it at random sites. It then tried 96 changes to the lowest. Another learned potential relaxed 144 more starts. DFT relaxed 5 of the proposed structures.", "known_errors": ["Against 9 binding energies of H, O and small molecules on Ru, Rh and Ir, derived from measurements, the mean absolute error was 0.33 eV (29% of the mean size) in rev-vdW-DF2, 0.49 (43%) in r²SCAN+rVV10, 0.33 (29%) in optB88-vdW and 0.29 (25%) in RPBE. In rev-vdW-DF2, all of them were too strong. RPBE's error is mostly that of NH₃ and two alkanes, which it binds too weakly or not at all. In rev-vdW-DF2, 7 differences between them of over 0.2 eV (0.61 on average) were 25% off, and 100% had the right sign. So rev-vdW-DF2 missed our pass mark (0.2 eV and 25%, with differences under 50% off and 85% right in sign). Trends between faces are barely tested. No measured case had a halogen, a precursor or a large ligand, or was on Mo or a compound.", "A random 75 early fragments were searched again, about three times as hard and from another seed. In rev-vdW-DF2 that found a state over 0.1 eV lower (3% of a mean formation energy) in 6 of them, by at most 0.8 eV. The larger ones among them had had about 50 to 65 starts on PET-MAD, where later ones have 112."], "first_starts_that_became_something_else_on_PET-MAD": {"cyclo[CCCCHCHCH]* + H*": 2, "cyclo[CCCHCCHCH]* + H*": 1}, "formation_energy_eV": {"reaction": "6 CH4(g) → cyclo[CCCHCHCHCH]* + 10 H2(g)", "rev-vdW-DF2": 5.3, "r²SCAN+rVV10": 5.95, "optB88-vdW": 5.44, "RPBE": 7.54, "range": "2.24 eV, 37% of their mean size (0.65 eV without RPBE)", "signs": "agree"}, "in_rev-vdW-DF2": {"bonded": "C to 2 Rh (×2); C to 1 Rh (×4)", "bonds_to_the_slab_Å": {"C1–Rh(s)": [2.03, 2.16], "C2–Rh(s)": [2.03, 2.16], "C3–Rh(s)": [2.2], "C5–Rh(s)": [2.26], "C7–Rh(s)": [2.26], "C9–Rh(s)": [2.2]}, "own_bonds_Å": {"C1–C2": 1.41, "C2–C3": 1.45, "C3–C5": 1.43, "C5–C7": 1.44, "C1–C9": 1.45, "C7–C9": 1.43}, "bader_charge_e": -0.44, "bader_charges_e": {"C1": -0.21, "C2": -0.21, "C3": -0.06, "C5": -0.07, "C7": -0.07, "C9": -0.06}, "work_function_eV": {"clean": 5.15, "with_it": 4.52}, "d_band_centre_of_the_bonded_atoms_when_clean_eV": -1.76, "largest_move_of_a_slab_atom_Å": 0.27, "wavenumbers_cm-1": "121 165 173 252 326 378 407 462 556 588 633 747 796 828 866 900 929 933 1012 1110 1117 1303 1305 1335 1395 1398 3060 3064 3071 3080", "poses_and_their_eV_above_it_on_the_structures_mesh": [["C to 2 Rh (×2); C to 1 Rh (×4)", 0.0], ["C to 3 Rh; C to 2 Rh; C to 1 Rh (×4)", 0.03], ["C to 2 Rh (×2); C to 1 Rh (×4)", 0.24], ["C to 2 Rh (×2); C to 1 Rh (×2)", 0.26], ["C to 2 Rh (×2)", 0.68]], "structure_Å": "C1 0.00 0.00 0.48; C2 1.09 -0.89 0.48; C3 1.17 -1.99 1.43; H4 2.12 -2.45 1.69; C5 -0.04 -2.30 2.14; H6 -0.03 -3.09 2.89; C7 -1.16 -1.39 2.14; H8 -1.93 -1.53 2.89; C9 -1.09 -0.14 1.43; H10 -1.74 0.70 1.69; Rh(s) -0.74 0.16 -1.41; Rh(s) 1.70 0.97 -0.45; Rh(s) 1.39 -1.59 -1.41; Rh(s) 0.00 -3.31 0.12; Rh(s) -2.15 -1.55 0.12"}, "run_times": ["a search for a fragment's poses with the learned potential PET-MAD (82 atoms): 1,091 s on 16 vCPUs (Intel Xeon).", "relaxations with a learned potential, and not DFT (82 atoms): 18 s on one shared H100.", "rev-vdW-DF2 relaxation of a slab, 6 runs (72 to 82 atoms): 34 to 286 s each on 16 vCPUs (AMD EPYC, Intel Xeon).", "rev-vdW-DF2 single point on a slab, with a search for lower electronic states, 4 runs (72 to 82 atoms): 25 to 1,280 s each on 16 vCPUs (AMD EPYC, Intel Xeon).", "r²SCAN+rVV10 single point on a slab, with a search for lower electronic states, 2 runs (72 to 82 atoms): 122 to 357 s each on 16 vCPUs (AMD EPYC, Intel Xeon).", "optB88-vdW single point on a slab, with a search for lower electronic states, 2 runs (72 to 82 atoms): 38 to 65 s each on 16 vCPUs (AMD EPYC).", "RPBE single point on a slab, with a search for lower electronic states, 2 runs (72 to 82 atoms): 29 to 87 s each on 16 vCPUs (AMD EPYC, Intel Xeon).", "rev-vdW-DF2 force constants of an adsorbate by finite differences in the DFT code, 2 runs (82 atoms): 677 to 754 s each on 16 vCPUs (AMD EPYC, Intel Xeon)."]}